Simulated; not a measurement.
{"material": "amorphous Si₀.₈La₀.₂O₁.₆₃N₀.₁₈ on GaN", "family": "amorphous insulators on GaN and silicon carbide", "design": {"channel": "GaN", "host": "Si", "guest": "La", "share": 0.2, "nitrogen": 0.1}, "what": "one cell of amorphous Si₀.₈La₀.₂O₁.₆₃N₀.₁₈", "formula": "La8N8O64Si32", "method": "Quenched from the melt with the learned potential PET-MAD, which also gave the vibrations, and relaxed with its cell in r²SCAN (our DFT code). The gap with vibrations is from one snapshot, so its difference from the gap at rest is noisy. A gap is at Γ. It passes over one filled level for every 20 anions, and up to as many empty ones that are spread over fewer than ten atoms. The optical permittivity is from r²SCAN in VASP.", "check_against_measurements": {"summary": "Barriers for holes were compared with 18 photoemission values from three groups, mostly of simple oxides on GaN. A change of insulator within one group's values was 0.63 eV off, against 1.03 eV for predicting no change, but among the metal oxides alone it was hardly better than predicting no change. Barriers for electrons failed the same check (1.6 eV off, no better than no change), and oxynitrides, the interface's own dipole and the other properties are unchecked.", "properties": {"barrier for holes": {"bar": "missed, with an error in a change of 0.63 eV, where 0.5 was allowed and predicting no change gives 1.03", "least_change_taken_as_resolved": "0.65 eV"}}, "failed": {"barrier for electrons": "an error in a change of 1.63 eV, against a bar of 0.50 and 1.60 for predicting no change"}}, "known_limit": "Against 12 measured cases on GaN and SiC, ten of this method's conduction edges were within about 0.8 eV, as often high as low. MgO's was about 3 eV too low, and that of an oxide of Al and Ti 1.5 eV too high. So a change in the barrier for electrons between insulators was no better than predicting none.", "caveats": ["By our own rule, a cell is partly crystallised if its cations' strongest Bragg peak is over half a perfect crystal's. Glassy ones have 0.15 to 0.4 of it, and some lie between.", "The hybrid's gaps of these glasses can miss those of real films by about 2 eV either way. Silica's is 9.9 eV against a measured 8.9 (Afanas'ev and Stesmans, 2000), and MgO's barriers on GaN are 2.3 eV for holes and 0.1 for electrons, against a measured 1.2 and 2.8 (Supardan and colleagues, 2019)."], "quench_ps": 13.8, "partly_crystallised": false, "density_g_cm3": 3.027, "optical_permittivity_zz": 2.634, "gap_ev": {"r2scan": 4.637, "hse06": 5.891, "dielectric_dependent_pbe0": 7.841, "dielectric_dependent_pbe0_with_vibrations": 7.541}, "cations": {"La": {"anions_around": 6.625, "median_bond_angstrom": 2.585}, "Si": {"anions_around": 4.031, "median_bond_angstrom": 1.645}}, "largest_force_left_ev_angstrom": 0.037, "structure_from_learned_potential": {"lattice_angstrom": [[12.018, 0.0, 0.0], [0.0, 12.018, 0.0], [0.0, 0.0, 12.018]], "sites_fractional": [["O", 0.2606, 0.8405, 0.3645], ["O", 0.7624, 0.4047, 0.7231], ["O", 0.0812, 0.6805, 0.2534], ["O", 0.4567, 0.7536, 0.373], ["Si", 0.2867, 0.9399, 0.4535], ["Si", 0.6717, 0.1833, 0.2939], ["La", 0.0121, 0.5084, 0.27], ["Si", 0.4983, 0.4916, 0.0501], ["O", 0.4556, 0.5933, 0.5264], ["O", 0.1108, 0.7901, 0.5756], ["N", 0.146, 0.9823, 0.7005], ["Si", 0.6419, 0.3617, 0.4629], ["O", 0.7551, 0.0798, 0.2756], ["O", 0.3296, 0.8802, 0.7937], ["O", 0.7134, 0.7889, 0.8411], ["Si", 0.0598, 0.2777, 0.8537], ["La", 0.0248, 0.911, 0.827], ["O", 0.4886, 0.4112, 0.159], ["N", 0.1538, 0.7443, 0.8026], ["Si", 0.318, 0.5759, 0.5227], ["O", 0.8421, 0.882, 0.3363], ["Si", 0.3978, 0.5271, 0.8097], ["O", 0.0899, 0.2878, 0.7236], ["Si", 0.7783, 0.5886, 0.4615], ["O", 0.6535, 0.995, 0.8017], ["O", 0.6222, 0.4622, 0.9904], ["Si", 0.2474, 0.3636, 0.41], ["O", 0.1166, 0.1142, 0.099], ["O", 0.0696, 0.3367, 0.0981], ["O", 0.8767, 0.2037, 0.0883], ["O", 0.5417, 0.5266, 0.7778], ["O", 0.2792, 0.6274, 0.4019], ["O", 0.781, 0.1291, 0.9061], ["Si", 0.9914, 0.4273, 0.0238], ["O", 0.8889, 0.3183, 0.2901], ["O", 0.1542, 0.9799, 0.4673], ["N", 0.3035, 0.7486, 0.9887], ["O", 0.3416, 0.3826, 0.311], ["O", 0.3351, 0.4432, 0.7308], ["Si", 0.8938, 0.1308, 0.9779], ["Si", 0.7598, 0.9792, 0.3676], ["Si", 0.5232, 0.0383, 0.4159], ["O", 0.3396, 0.0968, 0.7132], ["Si", 0.2918, 0.9737, 0.7039], ["O", 0.3735, 0.6585, 0.8045], ["N", 0.7513, 0.4473, 0.4369], ["O", 0.6012, 0.3362, 0.5873], ["O", 0.6537, 0.6484, 0.4369], ["Si", 0.3978, 0.7283, 0.0873], ["O", 0.7382, 0.8961, 0.5997], ["Si", 0.2904, 0.7609, 0.8483], ["Si", 0.8418, 0.9833, 0.5893], ["Si", 0.3297, 0.7297, 0.3307], ["O", 0.5418, 0.3679, 0.378], ["O", 0.5109, 0.8741, 0.9156], ["O", 0.2584, 0.2434, 0.4653], ["O", 0.4682, 0.0406, 0.0817], ["Si", 0.8419, 0.3355, 0.4178], ["La", 0.2796, 0.2694, 0.6618], ["O", 0.4788, 0.8297, 0.126], ["Si", 0.5252, 0.9271, 0.0434], ["Si", 0.7455, 0.0887, 0.7832], ["O", 0.2556, 0.6408, 0.619], ["La", 0.6495, 0.6804, 0.6951], ["O", 0.7964, 0.6099, 0.5927], ["O", 0.5374, 0.0287, 0.5536], ["O", 0.0596, 0.9102, 0.1884], ["Si", 0.611, 0.9096, 0.5446], ["O", 0.5832, 0.3145, 0.8116], ["N", 0.5431, 0.1452, 0.3266], ["O", 0.8826, 0.623, 0.3843], ["Si", 0.0601, 0.9911, 0.083], ["Si", 0.463, 0.432, 0.2895], ["O", 0.8125, 0.0509, 0.4779], ["O", 0.9284, 0.3266, 0.5133], ["La", 0.376, 0.1352, 0.2102], ["O", 0.2875, 0.4453, 0.5151], ["O", 0.3237, 0.9161, 0.5791], ["O", 0.4908, 0.5603, 0.3131], ["Si", 0.139, 0.6888, 0.6718], ["La", 0.9463, 0.4418, 0.6801], ["Si", 0.5581, 0.4292, 0.8749], ["La", 0.0103, 0.8118, 0.3599], ["Si", 0.1612, 0.2413, 0.0616], ["Si", 0.6446, 0.8912, 0.8903], ["O", 0.3153, 0.7077, 0.1985], ["O", 0.1734, 0.2528, 0.9265], ["O", 0.7089, 0.1855, 0.6997], ["O", 0.8712, 0.4169, 0.1025], ["Si", 0.6693, 0.3143, 0.7055], ["O", 0.551, 0.8031, 0.5937], ["N", 0.426, 0.4546, 0.9329], ["Si", 0.1009, 0.9268, 0.583], ["N", 0.6269, 0.9365, 0.4015], ["N", 0.9854, 0.3911, 0.8909], ["O", 0.0429, 0.5983, 0.6621], ["O", 0.2773, 0.2564, 0.1206], ["La", 0.128, 0.7277, 0.0756], ["O", 0.1319, 0.4073, 0.3628], ["O", 0.6633, 0.933, 0.0222], ["O", 0.7016, 0.2746, 0.1965], ["O", 0.9887, 0.162, 0.8863], ["Si", 0.8314, 0.3036, 0.1644], ["O", 0.8541, 0.0337, 0.7163], ["O", 0.7217, 0.2511, 0.4138], ["Si", 0.5217, 0.6429, 0.4163], ["O", 0.9351, 0.0087, 0.0213], ["O", 0.0348, 0.5482, 0.0647], ["O", 0.9641, 0.93, 0.5703], ["O", 0.4789, 0.6194, 0.0816], ["O", 0.1196, 0.9179, 0.9851], ["O", 0.3852, 0.0126, 0.391]]}, "structure_after_r2scan": {"lattice_angstrom": [[12.134, 0.004, 0.177], [0.004, 11.965, 0.116], [0.177, 0.116, 11.891]], "sites_fractional": [["O", 0.2626, 0.8375, 0.3492], ["O", 0.7488, 0.4292, 0.7306], ["O", 0.0885, 0.6699, 0.2476], ["O", 0.4557, 0.7683, 0.3791], ["Si", 0.29, 0.9315, 0.441], ["Si", 0.6782, 0.1839, 0.3057], ["La", 0.0188, 0.4991, 0.265], ["Si", 0.5101, 0.5109, 0.0464], ["O", 0.4545, 0.5971, 0.5383], ["O", 0.1114, 0.7835, 0.5752], ["N", 0.1538, 0.9776, 0.6919], ["Si", 0.6519, 0.3652, 0.4672], ["O", 0.7643, 0.0848, 0.2763], ["O", 0.3364, 0.8628, 0.7757], ["O", 0.6192, 0.8021, 0.8208], ["Si", 0.0564, 0.2701, 0.8558], ["La", 0.0291, 0.9232, 0.8262], ["O", 0.5157, 0.4415, 0.1644], ["N", 0.1506, 0.7414, 0.8067], ["Si", 0.3214, 0.5754, 0.5274], ["O", 0.856, 0.8832, 0.3363], ["Si", 0.3856, 0.5092, 0.8174], ["O", 0.0897, 0.2785, 0.7238], ["Si", 0.7839, 0.5893, 0.4589], ["O", 0.6369, 0.0187, 0.7868], ["O", 0.6274, 0.4793, 0.9734], ["Si", 0.2634, 0.3712, 0.4041], ["O", 0.0957, 0.1148, 0.1089], ["O", 0.0621, 0.3394, 0.1009], ["O", 0.8707, 0.2047, 0.0854], ["O", 0.5234, 0.5058, 0.7674], ["O", 0.2828, 0.6305, 0.4082], ["O", 0.7784, 0.1149, 0.9101], ["Si", 0.9859, 0.427, 0.0205], ["O", 0.8933, 0.3135, 0.2901], ["O", 0.1583, 0.9736, 0.4595], ["N", 0.3024, 0.7502, 0.9849], ["O", 0.3619, 0.3959, 0.3064], ["O", 0.3192, 0.4198, 0.7512], ["Si", 0.8879, 0.1229, 0.9819], ["Si", 0.7702, 0.9778, 0.3633], ["Si", 0.5291, 0.0251, 0.4167], ["O", 0.3456, 0.0851, 0.6953], ["Si", 0.2975, 0.9615, 0.6899], ["O", 0.3618, 0.6408, 0.8067], ["N", 0.7662, 0.4448, 0.4461], ["O", 0.6068, 0.3376, 0.5933], ["O", 0.6627, 0.6355, 0.4187], ["Si", 0.3982, 0.7384, 0.0811], ["O", 0.7402, 0.8783, 0.5969], ["Si", 0.2876, 0.7521, 0.8439], ["Si", 0.8407, 0.9706, 0.5894], ["Si", 0.3395, 0.7265, 0.3277], ["O", 0.5567, 0.3832, 0.3804], ["O", 0.4665, 0.9544, 0.9197], ["O", 0.2783, 0.2432, 0.4443], ["O", 0.4773, 0.0693, 0.121], ["Si", 0.8508, 0.3307, 0.4221], ["La", 0.2749, 0.2575, 0.6563], ["O", 0.4599, 0.8505, 0.1194], ["Si", 0.5076, 0.9612, 0.0517], ["Si", 0.7456, 0.0928, 0.7823], ["O", 0.247, 0.6264, 0.6259], ["La", 0.6441, 0.6569, 0.7054], ["O", 0.7942, 0.6183, 0.5904], ["O", 0.5365, 0.9907, 0.5538], ["O", 0.057, 0.8983, 0.188], ["Si", 0.6227, 0.8859, 0.5287], ["O", 0.5883, 0.3059, 0.8213], ["N", 0.554, 0.1478, 0.3522], ["O", 0.8931, 0.6209, 0.3831], ["Si", 0.0533, 0.9885, 0.088], ["Si", 0.4812, 0.4567, 0.2956], ["O", 0.8122, 0.0442, 0.4804], ["O", 0.9396, 0.3201, 0.5134], ["La", 0.3816, 0.1758, 0.2458], ["O", 0.2981, 0.4414, 0.5171], ["O", 0.3241, 0.8994, 0.5662], ["O", 0.4895, 0.5831, 0.3291], ["Si", 0.1339, 0.6835, 0.6772], ["La", 0.9421, 0.437, 0.6819], ["Si", 0.5538, 0.4228, 0.8764], ["La", 0.0161, 0.7968, 0.3613], ["Si", 0.1501, 0.2375, 0.0706], ["Si", 0.5919, 0.9206, 0.8756], ["O", 0.3267, 0.6976, 0.1964], ["O", 0.1642, 0.2452, 0.933], ["O", 0.7395, 0.2051, 0.7057], ["O", 0.8667, 0.4186, 0.1019], ["Si", 0.6736, 0.323, 0.712], ["O", 0.5704, 0.7631, 0.55], ["N", 0.4287, 0.4524, 0.9462], ["Si", 0.1035, 0.921, 0.5781], ["N", 0.6385, 0.9299, 0.3902], ["N", 0.9807, 0.3835, 0.889], ["O", 0.0341, 0.597, 0.672], ["O", 0.2609, 0.2521, 0.1334], ["La", 0.127, 0.7262, 0.0681], ["O", 0.1485, 0.4126, 0.3598], ["O", 0.6375, 0.9365, 0.0058], ["O", 0.7027, 0.2789, 0.2062], ["O", 0.9837, 0.1523, 0.8854], ["Si", 0.8309, 0.3034, 0.1668], ["O", 0.8454, 0.0219, 0.7165], ["O", 0.7298, 0.251, 0.423], ["Si", 0.5312, 0.6677, 0.4383], ["O", 0.928, 0.0019, 0.0315], ["O", 0.0298, 0.5491, 0.0544], ["O", 0.9668, 0.9263, 0.5742], ["O", 0.4931, 0.6422, 0.0622], ["O", 0.1184, 0.9268, 0.9841], ["O", 0.3921, 0.0087, 0.3869]]}, "run_times": ["r²SCAN and HSE06 on the channel's crystal in our DFT code (4 atoms): 11 s on 16 vCPUs (Intel Xeon).", "melt, quench and vibrations of the glass with PET-MAD, 6 runs (112 atoms): 2,209 to 2,926 s each on 4 vCPUs (AMD EPYC).", "r²SCAN relaxation of the glass in our DFT code, 6 runs (112 atoms): 128 to 378 s each on 16 vCPUs (AMD EPYC, Intel Xeon).", "levels of the glass in our DFT code, once with HSE06 and twice with dielectric-dependent PBE0, 6 runs (112 atoms): 214 to 426 s each on 16 vCPUs (AMD EPYC).", "melt and quench of the insulator on the channel with PET-MAD, 10 runs (289 atoms): 1,390 to 3,757 s each on 16 vCPUs (AMD EPYC).", "r²SCAN relaxation of the stack in our DFT code, 10 runs (379 atoms): 383 to 1,233 s each on 16 vCPUs (AMD EPYC, Intel Xeon)."]}